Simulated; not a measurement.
{"fragment": "MoOCp", "formula": "MoC5H5O", "abbreviations": {"Cp": "cyclopentadienyl, C5H5"}, "face": "Mo(321)", "about": "Part of a network of reactions for the thermal atomic layer deposition of Mo on itself. The slab was cut from the crystal at rev-vdW-DF2's lattice (a = 3.149 Å), and is 8.2 Å thick, with its lowest 45% of atoms held. It has narrow (110) terraces, between close-packed steps. In rev-vdW-DF2's tests of this slab with Cl, CO and an adatom, a finer k-mesh than the energies' moved an energy of adsorption by up to 0.02 eV (0.9%), a wider cell (where the site was the same) by 0.010 eV (0.5%), and more held layers by 0.007 eV (0.4%), where the percentages are of those energies' mean size.", "method": "Plane-wave PAW DFT. rev-vdW-DF2 made the structures and vibrations, from starts that learned potentials proposed, and r²SCAN+rVV10, optB88-vdW and RPBE are single points on those structures. optB88-vdW is close kin to rev-vdW-DF2, so their agreement shows little, and RPBE has no dispersion, so it binds large fragments too weakly. A star marks what is adsorbed. Each fragment is alone in its cell on a clean face, where a film that grows is crowded and rough. Energies are electronic, with no zero-point energy unless they say so. The slab is Mo66, with its lowest 30 atoms held, in a cell of 1.11 nm² by 25 Å, with a dipole correction. Its k-mesh is 2×2 shifted for structures and 3×3 for energies, which are extrapolated from a Gaussian smearing of 0.2 eV. Each energy had a search for lower electronic states. rev-vdW-DF2's also tested for a magnet, and the other methods have spin only where it found one. Free molecules and solids were relaxed in rev-vdW-DF2 too, in cells and meshes of their own, and each method has one cutoff for them and the slab. Atoms count as bonded within 1.22 times the sum of their covalent radii plus 0.1 Å, and hollows of different stacking aren't told apart. Wavenumbers are with the slab held still, so by the reduced mass the stretch of a bond to one of its atoms is too low, by up to about half where that atom is much the lighter.", "search": "The learned potential PET-MAD relaxed 112 starts, which were made by docking it at random sites. It then tried 96 changes to the lowest. Another learned potential relaxed 144 more starts. DFT relaxed 6 of the proposed structures. Its state came from none of those searches' starts, but from a second search or a saddle's descent.", "known_errors": ["Against 9 binding energies of H, O and small molecules on Ru, Rh and Ir, derived from measurements, the mean absolute error was 0.33 eV (29% of the mean size) in rev-vdW-DF2, 0.49 (43%) in r²SCAN+rVV10, 0.33 (29%) in optB88-vdW and 0.29 (25%) in RPBE. In rev-vdW-DF2, all of them were too strong. RPBE's error is mostly that of NH₃ and two alkanes, which it binds too weakly or not at all. In rev-vdW-DF2, 7 differences between them of over 0.2 eV (0.61 on average) were 25% off, and 100% had the right sign. So rev-vdW-DF2 missed our pass mark (0.2 eV and 25%, with differences under 50% off and 85% right in sign). Trends between faces are barely tested. No measured case had a halogen, a precursor or a large ligand, or was on Mo or a compound.", "In all 26 whole reactions that were checked against tabulated enthalpies (of metal halides, carbonyls and RuO₄), all four methods put the way from the gaseous precursor to the film too far uphill, by a mean 1.6 to 1.9 eV a molecule (47% to 57% of the mean size). Their spread doesn't show this error, and how it's shared among the steps is unknown.", "A random 75 early fragments were searched again, about three times as hard and from another seed. In rev-vdW-DF2 that found a state over 0.1 eV lower (3% of a mean formation energy) in 6 of them, by at most 0.8 eV. The larger ones among them had had about 50 to 65 starts on PET-MAD, where later ones have 112."], "first_starts_that_became_something_else_on_PET-MAD": {"MoHO(cyclo[CCHCHCHCH])*": 5, "Mo(Cp)* + O*": 2, "MoO(cyclo[CCHCHCHCH])* + H*": 1, "MoO(CHCHCHCHC)* + H*": 1, "others": 1}, "formation_energy_eV": {"reaction": "Mo(solid) + 5 CH4(g) + H2O(g) → MoO(Cp)* + 8.5 H2(g)", "rev-vdW-DF2": 1.99, "r²SCAN+rVV10": 2.38, "optB88-vdW": 2.04, "RPBE": 4.22, "range": "2.23 eV, 84% of their mean size (0.39 eV without RPBE)", "signs": "agree"}, "in_rev-vdW-DF2": {"bonded": "Mo to 6 Mo; C to 1 Mo (×2); C to 2 Mo (×3); O to 2 Mo", "bonds_to_the_slab_Å": {"Mo1–Mo(s)": [2.4, 2.6, 2.77, 2.85, 3.05, 3.08], "C2–Mo(s)": [2.18], "C4–Mo(s)": [2.37, 2.58], "C6–Mo(s)": [2.26], "C8–Mo(s)": [2.35, 2.54], "C10–Mo(s)": [2.36, 2.6], "O12–Mo(s)": [2.02, 2.06]}, "own_bonds_Å": {"Mo1–C2": 2.55, "C2–C4": 1.48, "C4–C6": 1.49, "C6–C8": 1.49, "C2–C10": 1.48, "C8–C10": 1.49, "Mo1–O12": 2.09}, "bader_charge_e": -1.84, "bader_charges_e": {"Mo1": 0.43, "C2": -0.28, "C4": -0.24, "C6": -0.27, "C8": -0.28, "C10": -0.23, "O12": -1.11}, "work_function_eV": {"clean": 4.45, "with_it": 4.05}, "d_band_centre_of_the_bonded_atoms_when_clean_eV": -0.19, "largest_move_of_a_slab_atom_Å": 0.2, "wavenumbers_cm-1": "104 124 125 153 171 201 254 262 312 346 400 489 527 561 696 702 715 723 784 843 865 890 912 946 970 1004 1166 1182 1192 1239 1276 2684 2998 3006 3027 3037", "poses_and_their_eV_above_it_on_the_structures_mesh": [["Mo to 6 Mo; C to 1 Mo (×2); C to 2 Mo (×3); O to 2 Mo", 0.0], ["Mo to 6 Mo; C to 1 Mo (×3); C to 3 Mo; C to 2 Mo; O to 2 Mo", 0.08], ["Mo to 6 Mo; C to 1 Mo (×3); C to 2 Mo; C to 3 Mo; O to 2 Mo", 0.09], ["Mo to 6 Mo; C to 1 Mo (×3); C to 2 Mo (×2); O to 2 Mo", 0.22], ["Mo to 6 Mo; C to 1 Mo (×2); C to 3 Mo (×2); H to 1 Mo (×2); O to 1 Mo", 0.38], ["Mo to 6 Mo; C to 1 Mo (×2); C to 2 Mo (×2); C to 3 Mo; H to 1 Mo; O to 1 Mo", 0.45]], "structure_Å": "Mo1 0.00 0.00 0.74; C2 -0.36 2.38 1.59; H3 -0.41 1.53 2.33; C4 0.68 3.42 1.79; H5 1.57 3.17 2.38; C6 0.03 4.76 1.91; H7 0.35 5.41 2.73; C8 -1.41 4.57 1.59; H9 -2.18 5.07 2.20; C10 -1.60 3.13 1.30; H11 -2.57 2.65 1.46; O12 -1.48 -1.28 1.46; Mo(s) -0.86 0.06 -1.51; Mo(s) 1.17 -1.87 -1.37; Mo(s) 2.11 0.56 -0.67; Mo(s) 0.11 2.46 -0.54; Mo(s) -2.91 -0.77 0.13; Mo(s) -0.81 -2.66 0.09; Mo(s) 1.18 4.84 -0.03; Mo(s) -1.86 4.35 -0.71; Mo(s) -0.94 6.61 0.15"}, "notes_on_the_results": {"doubts": ["It has a ring that lies on the slab, and holds its Mo by only one carbon, so it's well on the way to splitting."]}, "run_times": ["a search for a fragment's poses with the learned potential PET-MAD (78 atoms): 645 s on 16 vCPUs (AMD EPYC).", "relaxations with a learned potential, and not DFT (78 atoms): 14 s on one shared H100.", "rev-vdW-DF2 relaxation of a slab, 7 runs (66 to 78 atoms): 29 to 657 s each on 16 vCPUs (AMD EPYC, Intel Xeon).", "rev-vdW-DF2 single point on a slab, with a search for lower electronic states, 4 runs (66 to 78 atoms): 16 to 438 s each on 16 vCPUs (AMD EPYC, Intel Xeon).", "r²SCAN+rVV10 single point on a slab, with a search for lower electronic states, 2 runs (66 to 78 atoms): 117 to 161 s each on 16 vCPUs (AMD EPYC).", "optB88-vdW single point on a slab, with a search for lower electronic states, 2 runs (66 to 78 atoms): 36 to 131 s each on 16 vCPUs (AMD EPYC, Intel Xeon).", "RPBE single point on a slab, with a search for lower electronic states, 2 runs (66 to 78 atoms): 34 to 153 s each on 16 vCPUs (AMD EPYC, Intel Xeon).", "rev-vdW-DF2 force constants of an adsorbate by finite differences in the DFT code, 2 runs (78 atoms): 909 to 1,708 s each on 16 vCPUs (Intel Xeon)."]}